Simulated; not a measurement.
{"property": "adsorption energy", "adsorbate": "AlCl3", "adsorbate_name": "aluminium trichloride", "adsorbate_formula": "AlCl3", "surface": "bare TiN(100)", "series": ["Adsorption of the methylaluminium chlorides on bare TiN(100), changing the number of Cl", "Adsorption of compounds of Al on bare TiN(100), changing the ligands", "Adsorption of the compounds MCl3 on bare TiN(100), changing the central atom M", "Adsorption of AlCl3 on the bare (100) faces of cubic nitrides and carbides, changing the compound", "Adsorption of AlCl3 on the metals, nitrides and oxides that meet in selective deposition, changing the surface"], "definition": "The energy of the slab with one adsorbate, less those of the relaxed clean slab and the free adsorbate, so that a negative one means binding. It has no zero-point, thermal or spin–orbit term.", "method": "Plane-wave PAW DFT, with a dipole correction and Gaussian smearing of 0.2 eV, extrapolated to none. r²SCAN+rVV10 relaxed the slabs at a cutoff of 570 eV with a shifted 2×2 mesh, and their energies are single points with a Γ-centred 3×3 mesh. rev-vdW-DF2 and vdW-DF2 each relaxed the lowest structure and its references again, with no search of its own (so a looser form may be lower in it) and with the slab scaled to its own lattice, at 510 eV (570 for vdW-DF2). The free adsorbate is in a box, at Γ with 0.01 eV of smearing. The DFT code's cutoffs are the middle of a smooth edge, and its single points have its search for lower electronic states. The slab's runs have no spin.", "slab": "The slab was cut from the bulk crystal, with 4 atomic layers. The lowest 2 are held at the bulk's places. Its cell has 52 Ti and 52 N, and one adsorbate on one side, which is 0.86 per nm².", "search": "The learned potential PET-MAD with D3 and another learned potential proposed poses from 208 starts and 48 further moves. DFT took a few steps in 6 trials, and went on to relax 3. The search was for the whole molecule, and didn't look for its reactions, whose products may lie much lower. Starts were put in contact, so a barrier may lie between the gas and a structure here.", "known_errors": "Against 5 measured energies of small molecules on RuO₂, IrO₂ and TiN, r²SCAN+rVV10 failed our check. It missed them by 0.47 eV on average (41% of their mean), mostly binding too strongly. The other methods' errors in the energies were 31% in rev-vdW-DF2, 17% in vdW-DF2 and 36% in RPBE. None of those adsorbates had Al or Cl. Against the RPA on its own structures, on Cu, Ru, Mo and TiN, r²SCAN+rVV10 bound molecules more strongly by 0.42 eV on average (44%, in 38 cases), and atoms and radicals by 0.45 eV (12%, in 17). rev-vdW-DF2 did so by 21% and 13%. In 70 random cases, two searches that were at least as thorough as this one differed by over 0.05 eV in five (by up to 1.2 eV, or about 50%), and in a sixth only one of them found a minimum with the molecule whole. So a lower structure is missed in a few per cent or more. In 25 cases, 1.3 to 2 times the area moved the energy by 0.02 eV on average (1%), and 0.19 at most. On ten metallic faces two more held layers moved CO's and O's energies by 0.06 eV on average (2%), and by 0.13 at most. ", "notes": ["The energies count from a single molecule, but its vapour can be largely dimers or larger clusters, from which it would bind less strongly."], "adsorption_energy_eV": {"r²SCAN+rVV10": -3.01, "rev-vdW-DF2": -2.64, "vdW-DF2": -2.26}, "agreement": "The 3 functionals agree on the sign. They span 0.75 eV, or 25% of r²SCAN+rVV10's value.", "the_same_from_half_of_Al2Cl6_eV": {"r²SCAN+rVV10": -2.29, "rev-vdW-DF2": -2.01, "vdW-DF2": -1.77}, "log10_of_the_desorption_rate_per_s": {"about": "Only an estimate, which takes the binding energy for the barrier. Its prefactor of 1e16 per second is assumed, and could be off by two or three powers of ten. Each 0.1 eV of error in the energy is about another, and r²SCAN+rVV10 mostly binds too strongly, so the true rate is probably higher, and may lie outside the range. A reaction may come first.", "150 °C": {"r²SCAN+rVV10": -20, "range_over_the_functionals": [-20, -11]}, "300 °C": {"r²SCAN+rVV10": -10, "range_over_the_functionals": [-10, -4]}}, "in_r²SCAN+rVV10": {"geometry": {"about": "A bond here is a distance within 0.4 Å of the sum of two covalent radii, or 0.3 Å with H.", "binding": "Its Al is bonded to 1 N of the surface; 3 of its Cl are each bonded to 1 Ti of the surface.", "bonds_to_the_surface": {"adsorbate Al (which had bonds to 3 Cl) to surface N (which had bonds to 5 Ti)": {"ang": [1.86], "bond_index_ICOBI": [0.67]}, "adsorbate Cl (which had bonds to 1 Al) to surface Ti (which had 5 N among its neighbours)": {"ang": [2.64, 2.87, 2.87], "bond_index_ICOBI": [0.24, 0.16, 0.16]}}, "height_of_its_lowest_Al_over_the_outermost_N_and_Ti_ang": 2.09, "its_most_changed_bonds_free_and_adsorbed_ang": {"Al–Cl": [[2.066, 2.172], [2.066, 2.15], [2.066, 2.15]]}, "angles_free_and_adsorbed_deg": {"at its bonded Al": [[120.0, 120.0, 120.0], [105.0, 105.1, 122.6]]}, "largest_move_in_the_slab_but_for_H_ang": {"N": 0.17}, "shortest_distance_to_its_periodic_images_ang": 7.11}, "parts_of_the_energy_eV": {"straining_the_slab": 0.46, "straining_the_adsorbate": 0.93, "joining_the_two_in_those_shapes": -4.4}, "rVV10's_term_within_the_whole_eV": -0.48, "bader_charges_e": {"net_on_the_adsorbate's_atoms": -0.02, "at_its_closest_bonds_before_and_after": {"adsorbate Al (which had bonds to 3 Cl)": [2.44, 2.47], "surface N (which had bonds to 5 Ti)": [-1.78, -2.1], "adsorbate Cl (which had bonds to 1 Al)": [-0.81, -0.82], "surface Ti (which had 5 N among its neighbours)": [1.84, 1.83]}}, "dipole_of_the_free_adsorbate_debye": 0.0, "work_function_clean_and_covered_eV": [2.78, 3.61], "d_band_centre_of_the_clean_site_from_the_fermi_level_eV": {"Ti": 0.83}, "vibrations": {"about": "Harmonic and unscaled. The slab is fixed but for atoms bonded to the adsorbate (unless 6.5 or more times as heavy as their partner), so some modes are partly the slab's. The zero-point change is with all of it fixed. The adsorbed list has only modes with over 12% of their kinetic energy on the adsorbate, so it may lack the Al–N stretching against the surface, in which mostly the slab's lighter atom moves. Modes against the surface are rough, and those under 100 cm⁻¹ aren't listed.", "free_per_cm": [626, 624, 385, 200, 146, 145], "adsorbed_per_cm": [684, 524, 477, 442, 405, 231, 230, 166, 162, 151, 128, 114], "change_of_zero_point_energy_on_adsorption_eV": 0.04}, "other_relaxed_structures": [{"binding": "Its Al is bonded to 1 N of the surface; 2 of its Cl are each bonded to 1 Ti of the surface.", "closest_bonds": ["adsorbate Al (which had bonds to 3 Cl) to surface N (which had bonds to 5 Ti), 1.86 Å", "adsorbate Cl (which had bonds to 1 Al) to surface Ti (which had 5 N among its neighbours), 2.67 Å"], "energy_from_the_same_zero_eV": -2.99}], "structure": {"about": "In Å, from the slab's nearest atom, with z along the outward normal.", "cell_ang": [[10.77, 0.0, 0.0], [0.0, 10.77, 0.0], [0.0, 0.0, 27.0]], "adsorbate": ["Al 0.05 -0.25 1.84", "Cl -1.94 0.12 2.55", "Cl 1.76 0.85 2.55", "Cl 0.46 -2.32 2.36"], "nearest_atoms_of_the_slab": ["N 0.00 0.00 0.00", "Ti 0.43 -2.19 -0.27", "Ti 2.16 0.45 -0.27", "Ti -2.17 -0.40 -0.27", "N 0.84 -4.17 -0.21", "N -2.49 1.68 -0.22", "N 1.66 2.51 -0.22", "Ti -0.42 2.16 -0.32", "N -1.67 -2.50 -0.20", "N 2.50 -1.66 -0.20", "N 4.15 0.84 -0.17", "N -4.16 -0.82 -0.17"]}}, "as_the_other_functionals_relaxed_it": {"rev-vdW-DF2": {"lattice_longer_by_percent": 0.1, "bond_from_its_Al_to_N_ang": 1.87}, "vdW-DF2": {"lattice_longer_by_percent": 2.5, "binding": "Its Al is bonded to 1 N of the surface; 2 of its Cl are each bonded to 1 Ti of the surface.", "bond_from_its_Al_to_N_ang": 1.88}}, "orbital_levels_from_the_vacuum_eV": {"about": "An empty level within 1.2 eV of the vacuum is left out.", "r²SCAN+rVV10": {"free_adsorbate": {"highest_filled": -8.32, "lowest_empty": -1.8}}}, "runs_below": "They are those on the slab with its adsorbate, and any that ran out of memory. The references' had like inputs, and are left out with their warnings. The first steps were stopped after six on purpose, which the DFT code can call a failure.", "run_times": ["relaxations with a learned potential, and not DFT (108 atoms): 23 s on one shared H100.", "search for poses with the learned potential PET-MAD-S 1.6.0 and D3 (108 atoms): 963 s on 16 vCPUs (AMD EPYC).", "r²SCAN+rVV10 first steps from several poses in the DFT code, 2 runs (108 atoms): 592 to 907 s each on 8 vCPUs (AMD EPYC).", "r²SCAN+rVV10 relaxation (108 atoms): 296 s on 8 vCPUs (AMD EPYC).", "r²SCAN+rVV10 forces at displaced structures, for vibrations, in the DFT code (108 atoms): 5,561 s on 8 vCPUs (AMD EPYC).", "r²SCAN+rVV10 single point, 2 runs (108 atoms): 231 to 534 s each on 16 vCPUs (AMD EPYC).", "run in the DFT code that needed more memory: 362 s on 8 vCPUs (AMD EPYC).", "rev-vdW-DF2 relaxation (108 atoms): 108 s on 8 vCPUs (AMD EPYC).", "rev-vdW-DF2 single point (108 atoms): 96 s on 16 vCPUs (AMD EPYC).", "vdW-DF2 relaxation (108 atoms): 273 s on 8 vCPUs (AMD EPYC).", "vdW-DF2 single point (108 atoms): 93 s on 16 vCPUs (AMD EPYC)."]}